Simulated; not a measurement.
{"formula": "CeAg2TeO6", "space_group": "R-3", "property": "band gap", "method": {"name": "HSE06, without phonons or spin–orbit coupling, but for the values that name the coupling", "program": "dft", "known_error": "In our three tests on gaps that end in an empty f level, HSE06 without spin–orbit coupling lay 0 to 1.1 eV above the measured optical gap."}, "notes": ["The change that spin–orbit coupling makes to the gap is from HSE06 made self-consistent with it.", "Coordinates of k are in the reciprocal axes of the conventional cell."], "values": {"band_gap_eV": 2.66, "gap_type": "indirect", "valence_top_at": "zone-boundary point k = (0.5, 0, 0.5)", "conduction_bottom_at": "zone-boundary point k = (0, 0, 1.5)", "least_direct_gap_eV": 2.78, "least_direct_gap_at": "zone-boundary point k = (0.5, 0, 0.5)", "band_gap_with_spin_orbit_eV": 2.57, "least_direct_gap_with_spin_orbit_eV": 2.67}, "structure": {"cell": {"a": 5.677, "c": 14.349}, "sites": [["Ag", "6c", 0, 0, 0.2492], ["Ce", "3a", 0, 0, 0], ["Te", "3b", 0, 0, 0.5], ["O", "18f", 0.0297, 0.4235, 0.2441]], "relaxed_in": "r²SCAN", "starting_structure": "a calculated one from the Alexandria database"}, "ground_state": {"method": "r²SCAN", "program": "dft", "energy_above_hull_meV_per_atom": 2, "band_gap_eV": 1.34, "band_gap_with_spin_orbit_eV": 1.21, "magnetic_order": "none"}, "run_times": {"this_property": ["HSE06 single point with band energies, 2 runs (10 atoms): 18 s (3×3×3 k-mesh, bands at 2 k-points) and 1.8 min (5×5×5 k-mesh, bands at 5 k-points) on 16 vCPUs (Intel Xeon).", "HSE06+SOC single point with band energies (10 atoms, 3×3×3 k-mesh, bands at 2 k-points): 98 s on 16 vCPUs (Intel Xeon).", "Together these used 59 vCPU-minutes."]}}